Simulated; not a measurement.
{"formula": "La3AgO6", "space_group": "P2/m", "property": "point defect", "of": {"defect": "interstitial La"}, "method": {"name": "HSE06 supercell at one k-point, with the atoms held where r²SCAN left them after a search in PBEsol, and corrected for its size", "program": "VASP 6.6.1, with our DFT code for the band gap and the permittivities, and pydefect 0.10.1 for the correction"}, "notes": ["Charges from +3 to +1 were calculated, in a supercell of 60 atoms whose images lie 10.5 Å apart. There, at one mean-value k-point, away from Γ, VASP relaxed nine defect structures with PBEsol, and then, with r²SCAN, the best at each charge that the defect held. A relaxation stops, often at its first step in the second functional, once it is predicted to gain under 4 meV more in the first or 8 meV in the second, and that gain is counted. One that runs out of steps may have up to 50 meV left. The size correction (after Kumagai and Oba) uses a static permittivity of 15 to 22 by axis.", "Where La has a partly filled d or f shell, its levels are less sure, since its structures and spins come from semilocal functionals, and a hybrid too can misplace such a shell.", "Each charge's spin was chosen at a k-point that splits degenerate levels, and in PBEsol unless another came close there, so a higher one may be the true one. Only its likeliest places were calculated, so a lower one may have been missed. Only the nearest neighbours are listed, so longer bonds may be left out.", "The remaining notes are on the crystal's structure and ground state.", "In our tests on oxides and fluorides of Cu or Ag that is beyond divalent, the gap in r²SCAN was typically 45 to 65% narrower than HSE06's, which may itself be too wide."], "caution": "Some of these results are doubtful; see the notes after them.", "structure": {"cell": {"a": 3.979, "b": 5.754, "c": 6.978, "beta": 104.16}, "sites": [["Ag", "1a", 0, 0, 0], ["La", "1c", 0, 0, 0.5], ["La", "2n", 0.3854, 0.5, 0.2258], ["O", "2l", 0.5, 0.2538, 0.5], ["O", "4o", 0.1375, 0.2487, 0.8332]], "relaxed_in": "r²SCAN", "starting_structure": "a calculated one, made by putting other elements into a structure from the Materials Project or the Crystallography Open Database and relaxing it with the learned potential PET-OMat"}, "values": {"host_band_gap_eV": 2.47, "stable_charges": [3, 2, 1, 0], "further_charges_may_be_stable": true, "transition_levels": [{"charges": "+3/+2", "above_valence_band_eV": 1.04, "below_conduction_band_eV": 1.42}, {"charges": "+2/+1", "above_valence_band_eV": 1.54, "below_conduction_band_eV": 0.92}, {"charges": "+1/0", "above_valence_band_eV": null, "below_conduction_band_eV": null}]}, "ground_state": {"method": "r²SCAN", "program": "our DFT code", "energy_above_hull_meV_per_atom": 0, "magnetic_order": "none"}, "notes_on_the_results": {"notes": ["VASP then ran HSE06 on three of the defect's structures and on the perfect cell, with the atoms held. Those are the states that were stable in r²SCAN or might become so, with any other spin that lay lowest in PBEsol but that neither of the two could hold, and the hybrid hasn't tested any other charge. The valence-band top is the perfect cell's highest level, moved by r²SCAN's step from its k-point to the true top, and the gap of 2.5 eV is HSE06's by our DFT code.", "As the Fermi level rises through the gap, the defect's charge goes from +3 to +2, then +1, then 0. (+3/+2) lies 1.04 eV above the valence-band top and 1.42 eV below the conduction-band bottom. (+2/+1) lies 1.54 eV above the valence-band top and 0.92 eV below the conduction-band bottom. (+1/0) isn't settled: at a charge of 0, its electron might trap itself in so polar a crystal, and no distortion that would trap it was calculated. It isn't known whether the defect can turn negative.", "Counting from the valence-band top, the study from r²SCAN's energies, in the same gap, has (+3/+2) at 1.20 eV; (+2/+1) at 1.71 eV; (+1/0) not settled.", "At a charge of +3, it has 6 O at 2.26 to 2.52 Å, and one Ag atom has moved 1.9 Å away from it. At a charge of +2, with one unpaired electron and 69% of the atoms' spin on one Ag and two O, it has 6 O at 2.27 to 2.52 Å, and one Ag atom has moved 1.8 Å away from it. At a charge of +1, it has 6 O at 2.28 to 2.53 Å, and one Ag atom has moved 1.7 Å away from it.", "HSE06 often makes so wide a gap too narrow, by a few tenths of an eV or, in the widest, by over 2 eV, so levels may lie further from one edge or both than is given, and one just inside the true gap may be missed.", "The remaining notes are on the crystal's structure and ground state.", "The crystal's relaxation began in space group P-1 with 10 atoms in the primitive cell, and ended within 0.03 Å of the higher symmetry of space group P2/m."], "on_the_method": {"known_error": "This sort of defect wasn't checked systematically, but donors' levels deeper than 0.1 eV were 0.3 eV from measured ones on average, and anion vacancies' 0.5 eV."}}, "run_times": {"this_property": ["Our DFT code, r²SCAN single point (10 atoms, 60 k-points): 18 s on 4 vCPUs (Intel Xeon).", "Our DFT code, r²SCAN single point (10 atoms, 256 k-points): 6 s on 16 vCPUs (AMD EPYC).", "Our DFT code, HSE06 single point with band energies (10 atoms, 108 k-points, bands at 4 k-points): 3.4 min on 16 vCPUs (Intel Xeon).", "Our DFT code, r²SCAN single point with band energies (10 atoms, 128 k-points, bands at 4 k-points): 22 s on 4 vCPUs (Intel Xeon).", "Our DFT code, r²SCAN DFPT Γ-point phonons, permittivity and Born charges with their ground state (10 atoms, 90 k-points, further k-points of its own for the field's response): 38 s on 16 vCPUs (AMD EPYC).", "pydefect, finite-size charge corrections, 15 runs: 2 to 3 s each on 4 vCPUs, summing to 36 s.", "Its runs, timed or not, include those on the perfect crystal, and the semilocal search for the defect's structures."]}}